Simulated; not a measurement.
{"formula": "KTlCd2Cl6", "space_group": "C2/c", "property": "electric field gradients and quadrupole couplings", "method": {"name": "r²SCAN+rVV10", "program": "dft", "known_error": "In our tests on 74 crystals, 83 quadrupole couplings of various elements lay typically 10% from the measured ones, and within 25% four times in five, though small ones can be far off."}, "notes": ["The gradients are for atoms at rest. Vzz is the tensor's principal value of largest size. A coupling is the size of eQVzz/h, for the isotope's tabulated quadrupole moment Q (Stone, IAEA, INDC(NDS)-0833, 2021). A site's number counts its element's sites in the structure's order.", "Spin–orbit coupling is left out, which can move the gradients at and beside Tl. In our tests it moved some heavy elements' by next to nothing, and Bi's in Bi₂Se₃ by over half.", "We haven't compared a gradient at Tl with measurement, so the known error doesn't cover it.", "The remaining notes are on the crystal's structure and ground state.", "Without spin–orbit coupling, the gap in r²SCAN+rVV10 of a halide of Tl or Pb is typically about 10% too narrow."], "caution": "Some of these results are doubtful; see the notes after them.", "structure": {"cell": {"a": 14.151, "b": 11.03, "c": 7.146, "beta": 97.45}, "sites": [["K", "4e", 0, 0.1645, 0.25], ["Tl", "4e", 0, 0.5298, 0.25], ["Cd", "8f", 0.2292, 0.1194, 0.6877], ["Cl", "8f", 0.1338, 0.3448, 0.0674], ["Cl", "8f", 0.1462, 0.314, 0.5635], ["Cl", "8f", 0.1367, 0.0263, -0.0422]], "relaxed_in": "r²SCAN+rVV10", "starting_structure": "a calculated one from the Alexandria database"}, "values": {"sites": {"K": {"Vzz_1e21_V_per_m2": 0.64, "asymmetry": 0.42, "isotope": "39K", "quadrupole_coupling_size_MHz": 0.933, "highest_NQR_line_MHz": 0.48}, "Tl": {"Vzz_1e21_V_per_m2": -4.79, "asymmetry": 0.31}, "Cd": {"Vzz_1e21_V_per_m2": -9.35, "asymmetry": 0.82}, "Cl1": {"Vzz_1e21_V_per_m2": 11.0, "asymmetry": 0.18, "Vzz_axis": "towards a neighbouring Cd", "isotope": "35Cl", "quadrupole_coupling_size_MHz": 21.7, "highest_NQR_line_MHz": 10.9}, "Cl2": {"Vzz_1e21_V_per_m2": -7.45, "asymmetry": 0.9, "Vzz_axis": "at 90° to its shortest bond (to Cd)", "isotope": "35Cl", "quadrupole_coupling_size_MHz": 14.7, "highest_NQR_line_MHz": 8.29}, "Cl3": {"Vzz_1e21_V_per_m2": 9.71, "asymmetry": 0.79, "Vzz_axis": "at 18° to its shortest bond (to Cd)", "isotope": "35Cl", "quadrupole_coupling_size_MHz": 19.2, "highest_NQR_line_MHz": 10.5}}}, "ground_state": {"method": "r²SCAN+rVV10", "program": "dft", "energy_above_hull_meV_per_atom": 82, "magnetic_order": "none"}, "notes_on_the_results": {"notes": ["By Löwdin's projections, Cl1's p orbital along the axis of Vzz holds 1.77 electrons, and the two across it 1.92 each on average; Cl2's p orbital along the axis of Vzz holds 1.95 electrons, and the two across it 1.85 each on average; Cl3's p orbital along the axis of Vzz holds 1.82 electrons, and the two across it 1.94 each on average. These counts move charge from anions to cations, so they compare only between sites with like neighbours, and to about 0.03 electron. In our tests an imbalance of under 0.2 electron followed the gradient poorly.", "Where the asymmetry is near 1, Vzz's sign and axis say little.", "The remaining notes are on the crystal's structure and ground state.", "The crystal's relaxation moved far from the starting structure."]}, "run_times": {"this_property": ["r²SCAN+rVV10 single point with electric field gradients (20 atoms, 80 k-points): 8 s on 16 vCPUs (AMD EPYC).", "r²SCAN+rVV10 single point (20 atoms, 80 k-points): 19 s on 16 vCPUs (Intel Xeon).", "Together these used 7.2 vCPU-minutes."]}}